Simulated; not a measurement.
{"formula": "K4Er3ScO8", "space_group": "R-3m", "property": "band gap", "method": {"name": "HSE06, without phonons or spin–orbit coupling", "program": "our DFT code", "known_error": "In our tests on crystals other than halides to which it gave 4 to 6 eV, HSE06 missed 14 measured band gaps by 0.4 eV on average, nearly always too narrow, and 28 edges of absorption by as much, either way."}, "notes": ["Whether the gap is direct is left open, since the calculated cell is nearly 4 copies of a smaller one, whose bands it folds together.", "Real 4f levels can lie within the gap, and absorb light below it.", "The remaining notes are on the crystal's structure and ground state.", "Er is calculated as trivalent, with its 4f electrons held in the core, so their moment and levels are left out. Its PAW file is pslibrary's, regenerated with an added f projector that was set by agreement with VASP."], "values": {"band_gap_eV": 5.5, "gap_type": null, "least_direct_gap_eV": null}, "structure": {"cell": {"a": 6.724, "c": 18.493}, "sites": [["K", "3a", 0, 0, 0], ["K", "9e", 0.5, 0, 0], ["Er", "9d", 0.5, 0, 0.5], ["Sc", "3b", 0, 0, 0.5], ["O", "6c", 0, 0, 0.2285], ["O", "18h", 0.1617, 0.8383, 0.5607]], "relaxed_in": "r²SCAN", "starting_structure": "a calculated one from the Alexandria database"}, "ground_state": {"method": "r²SCAN", "program": "our DFT code", "energy_above_hull_meV_per_atom": 11, "band_gap_eV": 4.38, "magnetic_order_without_4f_moments": "none"}, "run_times": {"this_property": ["Our DFT code, HSE06 single point with band energies (16 atoms, 25 k-points, bands at 3 k-points): 66 s on 16 vCPUs (Intel Xeon)."]}}